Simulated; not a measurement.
{"material": "amorphous C₄₈N₂₃Si₂₁H₈ at 2.796 g/cm³", "family": "covalent amorphous films", "design": {"base": "C", "second": "H", "second_percent": 8, "third": "Si", "third_percent": 21, "fourth": "N", "fourth_percent": 23, "packing": 92}, "nominal_atomic_percent": {"C": 48.0, "H": 8.0, "N": 23.0, "Si": 21.0}, "method": "One cell of this glass, which learned potentials quenched from the melt and DFT then relaxed. One cell's values scatter about the glass's. Springs hindered gas molecules from forming while it was hot, and where there is Si they also hinder any O from bonding to C or H. The density is an input. So fast a quench leaves far more dangling bonds than a real film has, and the composition may really crystallise or unmix. VASP then calculated the cells in r²SCAN+rVV10 at one k-point, without spin. A cell counts as relaxed if no force is over 0.15 eV/Å. A learned potential proposes how the ions follow a strain or a field, and directions in which it slides are pinned. That can leave one cell's modulus a fifth too high. The moduli are Voigt's averages, an upper bound. Neighbours are counted within 0.4 Å of the sum of their covalent radii but not across four-membered rings, and their means are over the atoms other than hydrogen. The mean bond length averages each kind of bond's median, and leaves out bonds to hydrogen. The formation energy is from the elements' crystals and molecules, whose runs had their own cutoff and k-meshes, with no correction. The electrons' responses are plain r²SCAN's. The spectrum is of independent electrons on a finer mesh, with the empty bands raised by HSE06's shift. The index is at 633 nm, from ε∞ in a finite field, with that spectrum's dispersion. A defect's absorption can pull a cell's index below √ε∞.", "check_against_measurements": {"summary": "Against measurements on deposited films, at their measured densities, this method's mean error, and its root-mean-square error in a change, were: Young's modulus 15% high and 31% (9 cases, and 4 with no value); index 31% high and 76% (10 cases, and 7 with no value); dielectric constant κ 4% low and 23% (13 cases, and 1 with no value). Over amorphous materials of all sorts, they were 1% high and 2% for 50 bond lengths, and 1% high and 13% for 53 coordination numbers. The index did no better than predicting no change. No formation energy or thermal conductivity was compared.", "properties": {"Young's modulus": {"bar": "missed, with an error in a change of 31%, against a bar of 22% and 143% for predicting no change", "least_change_taken_as_resolved": "37%"}, "dielectric constant κ": {"bar": "missed, with an error in a change of 23%, against a bar of 15% and 40% for predicting no change", "least_change_taken_as_resolved": "27%"}, "mean bond length": {"bar": "missed, with an error in a change of 2.7% among films, against a bar of 2% and 22% for predicting no change", "least_change_taken_as_resolved": "4%"}, "mean coordination number": {"bar": "missed, with an error in a change of 13% (15% among films), against a bar of 10% and 69% for predicting no change", "least_change_taken_as_resolved": "17%"}}, "failed": {"refractive index": "an error in a change of 76%, against a bar of 3.5% and 18% for predicting no change"}}, "caution": "Some of these results are doubtful; see the notes after them.", "atoms_in_the_cell": {"C": 50, "H": 8, "N": 24, "Si": 22}, "density_g_per_cm3": 2.796, "youngs_modulus_gpa": 269.961, "mean_coordination": 3.333, "mean_bond_length_angstrom": 1.627, "formation_energy_ev_per_atom": -0.122, "pressure_gpa": 4.969, "bulk_modulus_gpa": 179.758, "shear_modulus_gpa": 108.01, "hse06_gap_between_levels_at_gamma_ev": 0.615, "failures": ["It gave no response to a field. Its ε∞ was very uneven or far too large, as a level in the gap can make it, and is left out."], "structure_from_the_learned_potential": {"cubic_cell_side_angstrom": 9.754, "positions_angstrom": {"C": [[2.882, 5.947, 6.452], [5.155, 4.793, 9.389], [3.181, 3.86, 5.26], [6.423, 5.429, 6.033], [5.295, 8.439, 9.599], [6.708, 3.471, 4.648], [8.598, 2.024, 5.048], [0.815, 0.678, 5.134], [0.812, 2.869, 6.215], [0.531, 4.831, 7.837], [5.345, 3.56, 4.02], [8.988, 5.112, 7.22], [6.818, 6.429, 0.854], [5.23, 4.219, 2.676], [9.198, 2.922, 6.0], [7.72, 7.677, 4.696], [9.247, 0.951, 4.518], [0.209, 8.406, 7.382], [8.545, 6.814, 8.861], [2.212, 6.907, 7.378], [6.841, 6.291, 7.114], [4.206, 6.238, 6.283], [5.055, 5.366, 5.655], [1.558, 2.016, 5.326], [6.135, 5.261, 0.64], [8.161, 6.117, 7.717], [3.489, 1.939, 3.729], [5.459, 3.626, 8.525], [7.317, 2.264, 4.498], [4.091, 7.77, 9.335], [1.558, 5.903, 8.416], [7.429, 7.46, 9.612], [3.759, 6.671, 0.471], [6.216, 4.324, 1.798], [3.842, 5.339, 9.458], [2.414, 4.675, 6.103], [1.194, 7.796, 6.628], [6.026, 7.288, 7.56], [3.522, 7.841, 7.969], [4.694, 7.446, 6.962], [7.207, 4.383, 5.615], [2.693, 4.897, 8.778], [2.715, 2.549, 4.751], [8.707, 8.839, 6.783], [7.179, 6.693, 2.288], [1.465, 3.951, 7.031], [8.341, 4.01, 6.502], [6.437, 8.232, 8.633], [8.214, 8.292, 5.689], [4.486, 4.27, 4.988]], "H": [[2.282, 5.132, 2.433], [6.862, 5.811, 2.858], [7.196, 3.913, 2.027], [7.849, 8.224, 0.515], [0.036, 3.292, 3.823], [4.765, 3.654, 7.67], [0.533, 0.549, 6.192], [4.262, 4.656, 2.47]], "N": [[3.152, 9.389, 5.819], [0.143, 5.964, 3.71], [0.158, 5.295, 0.952], [5.783, 0.122, 5.489], [1.819, 0.659, 8.469], [0.56, 3.364, 2.966], [8.607, 1.519, 1.893], [4.816, 7.795, 4.019], [9.267, 8.586, 2.641], [6.968, 1.523, 7.478], [8.162, 3.173, 9.384], [3.7, 6.709, 1.734], [6.674, 9.569, 2.861], [4.861, 2.186, 3.744], [2.484, 3.625, 8.182], [3.534, 2.035, 0.573], [8.726, 0.361, 9.193], [4.425, 0.988, 7.904], [1.031, 8.211, 0.479], [4.122, 9.54, 2.029], [6.218, 1.264, 0.509], [0.864, 2.72, 0.368], [2.112, 8.252, 3.41], [1.49, 0.743, 2.013]], "Si": [[7.602, 9.72, 7.943], [2.191, 2.198, 9.235], [3.113, 9.66, 7.578], [5.632, 9.582, 1.258], [7.937, 1.603, 0.36], [3.666, 8.032, 2.776], [9.672, 4.017, 9.56], [0.461, 2.1, 1.899], [8.781, 7.033, 3.263], [6.084, 1.017, 4.061], [0.438, 6.66, 9.699], [5.464, 1.462, 6.583], [0.837, 5.002, 2.568], [8.458, 0.252, 3.002], [1.086, 8.825, 2.111], [7.228, 3.166, 7.959], [1.729, 8.794, 5.052], [3.145, 1.178, 2.094], [6.423, 7.87, 3.464], [0.517, 9.346, 8.971], [4.93, 1.946, 9.315], [4.63, 8.633, 5.505]]}}, "structure_relaxed_by_dft": {"cubic_cell_side_angstrom": 9.754, "positions_angstrom": {"C": [[2.878, 5.953, 6.445], [5.153, 4.783, 9.405], [3.173, 3.857, 5.259], [6.417, 5.439, 6.011], [5.29, 8.421, 9.592], [6.716, 3.491, 4.619], [8.595, 2.033, 5.032], [0.801, 0.674, 5.161], [0.813, 2.872, 6.222], [0.523, 4.835, 7.841], [5.34, 3.567, 4.003], [8.983, 5.122, 7.211], [6.837, 6.427, 0.86], [5.217, 4.231, 2.66], [9.197, 2.929, 5.993], [7.712, 7.582, 4.714], [9.226, 0.938, 4.536], [0.215, 8.408, 7.368], [8.516, 6.808, 8.872], [2.222, 6.913, 7.386], [6.81, 6.266, 7.141], [4.195, 6.251, 6.266], [5.043, 5.38, 5.626], [1.564, 2.005, 5.35], [6.153, 5.262, 0.641], [8.129, 6.098, 7.745], [3.482, 1.951, 3.724], [5.444, 3.611, 8.564], [7.34, 2.3, 4.442], [4.087, 7.765, 9.327], [1.56, 5.906, 8.421], [7.403, 7.48, 9.623], [3.754, 6.679, 0.501], [6.221, 4.333, 1.796], [3.848, 5.349, 9.467], [2.401, 4.681, 6.098], [1.202, 7.781, 6.623], [6.01, 7.285, 7.56], [3.51, 7.821, 7.959], [4.681, 7.464, 6.955], [7.216, 4.407, 5.579], [2.69, 4.91, 8.791], [2.723, 2.526, 4.776], [8.72, 8.805, 6.768], [7.215, 6.663, 2.29], [1.46, 3.964, 7.022], [8.37, 4.043, 6.443], [6.432, 8.228, 8.636], [8.227, 8.211, 5.692], [4.473, 4.276, 4.971]], "H": [[2.32, 5.095, 2.382], [6.954, 5.778, 2.888], [7.206, 3.933, 2.05], [7.824, 8.253, 0.524], [0.06, 3.33, 3.858], [4.738, 3.602, 7.709], [0.51, 0.515, 6.215], [4.242, 4.654, 2.439]], "N": [[3.156, 9.406, 5.824], [0.21, 6.005, 3.693], [0.144, 5.302, 0.959], [5.805, 0.157, 5.499], [1.825, 0.676, 8.475], [0.517, 3.387, 2.96], [8.6, 1.499, 1.876], [4.825, 7.816, 4.036], [9.272, 8.596, 2.639], [6.992, 1.512, 7.487], [8.153, 3.17, 9.369], [3.713, 6.704, 1.768], [6.671, 9.543, 2.867], [4.875, 2.195, 3.713], [2.484, 3.639, 8.206], [3.529, 2.03, 0.582], [8.736, 0.354, 9.173], [4.435, 0.988, 7.91], [1.031, 8.215, 0.479], [4.114, 9.54, 2.035], [6.221, 1.224, 0.502], [0.856, 2.731, 0.375], [2.11, 8.275, 3.42], [1.483, 0.751, 2.0]], "Si": [[7.61, 9.71, 7.92], [2.19, 2.208, 9.253], [3.118, 9.678, 7.573], [5.634, 9.56, 1.28], [7.938, 1.589, 0.34], [3.662, 8.041, 2.809], [9.65, 4.016, 9.569], [0.445, 2.106, 1.909], [8.817, 7.042, 3.241], [6.081, 1.033, 4.054], [0.434, 6.663, 9.702], [5.478, 1.514, 6.594], [0.867, 5.005, 2.556], [8.444, 0.251, 3.008], [1.091, 8.839, 2.115], [7.206, 3.166, 7.944], [1.724, 8.798, 5.069], [3.141, 1.187, 2.103], [6.433, 7.817, 3.485], [0.53, 9.356, 8.968], [4.925, 1.923, 9.329], [4.647, 8.674, 5.514]]}}, "notes_on_the_results": {"known_limit": "A later test found that the cells of amorphous C₄₈N₂₃Si₂₁H₈ at 2.796 g/cm³ (a packing of 92) have partly unmixed. On average, C is 68% of the atoms in a cell's richer half and 24% in the other, where a random mix would give about 56% and 40%. The means over the cells may therefore depend on their size, and needn't be a uniform film's. "}, "run_times": ["melt and quenches on learned NEPs in LAMMPS, and an anneal on PET-MAD-S 1.6, 6 runs (104 to 109 atoms): 3,231 to 4,633 s each on 4 vCPUs (AMD EPYC, Intel Xeon).", "r²SCAN+rVV10 relaxation in VASP, 5 runs (104 to 109 atoms): 252 to 486 s each on 16 vCPUs (AMD EPYC).", "r²SCAN response to a field in VASP, 3 runs (104 to 109 atoms): 1,887 to 2,134 s each on 16 vCPUs (AMD EPYC).", "r²SCAN+rVV10 force constants in VASP, 3 runs (104 to 109 atoms): 341 to 446 s each on 16 vCPUs (AMD EPYC).", "r²SCAN+rVV10 elastic constants in VASP, 5 runs (104 to 109 atoms): 425 to 917 s each on 16 vCPUs (AMD EPYC, Intel Xeon).", "HSE06 levels in VASP, 3 runs (104 to 109 atoms): 82 to 109 s each on 16 vCPUs (AMD EPYC, Intel Xeon).", "r²SCAN optical spectrum in VASP, 3 runs (104 to 109 atoms): 266 to 399 s each on 16 vCPUs (AMD EPYC)."]}